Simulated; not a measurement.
{"formula": "Pd4CuAu", "space_group": "P4/mmm", "property": "electric field gradients and quadrupole couplings", "method": {"name": "r²SCAN", "program": "our DFT code", "known_error": "These runs use's own PAW data, which differ from the ground state's."}, "notes": ["The gradients are for atoms at rest. Vzz is the tensor's principal value of largest size. A coupling is the size of eQVzz/h, for the isotope's tabulated quadrupole moment Q (Stone, IAEA, INDC(NDS)-0833, 2021). A site's number counts its element's sites in the structure's order.", "Spin–orbit coupling is left out, which can move the gradients at and beside Au. In our tests it moved some heavy elements' by next to nothing, and Bi's in Bi₂Se₃ by over half."], "caution": "Some of these results are doubtful; see the notes after them.", "values": {"sites": {"Pd1": {"Vzz_1e21_V_per_m2": -2.77, "asymmetry": 0.0, "isotope": "105Pd", "quadrupole_coupling_size_MHz": 44.2, "highest_NQR_line_MHz": 13.2}, "Pd2": {"Vzz_1e21_V_per_m2": -1.6, "asymmetry": 0.0, "isotope": "105Pd", "quadrupole_coupling_size_MHz": 25.6, "highest_NQR_line_MHz": 7.68}, "Cu": {"Vzz_1e21_V_per_m2": -0.28, "asymmetry": 0.0, "isotope": "63Cu", "quadrupole_coupling_size_MHz": 1.49, "highest_NQR_line_MHz": 0.746}, "Au": {"Vzz_1e21_V_per_m2": 1.25, "asymmetry": 0.0, "Vzz_axis": "along c", "isotope": "197Au", "quadrupole_coupling_size_MHz": 16.5, "highest_NQR_line_MHz": 8.24}}}, "structure": {"cell": {"a": 2.775, "c": 11.525}, "sites": [["Pd", "2g", 0, 0, 0.3198], ["Pd", "2h", 0.5, 0.5, 0.1486], ["Cu", "1a", 0, 0, 0], ["Au", "1d", 0.5, 0.5, 0.5]], "relaxed_in": "r²SCAN", "starting_structure": "a calculated one from the Alexandria database"}, "ground_state": {"method": "r²SCAN", "program": "our DFT code", "energy_above_hull_meV_per_atom": 13, "magnetic_order": "none"}, "notes_on_the_results": {"notes": ["At Au, a coarser mesh of k-points changes the gradient by 7%.", "By Löwdin's projections in our DFT code, Au's d orbitals hold 9.73 electrons, and dxy + dx²−y² − (dxz + dyz)/2 − dz² is −0.01, with z along the axis of Vzz. These counts move charge from anions to cations, so they compare only between sites with like neighbours, and to about 0.03 electron. A positive imbalance makes Vzz more positive, but uneven p orbitals, which aren't counted, often outweigh it.", "The gradient at Pd1 and Pd2 is what is left of large parts that cancel. In our repeats of gradients over 0.3 × 10²¹ V/m² that passed our other checks, our DFT code's and VASP's sizes differed by over a quarter at 3 of 36 sites of Pd.", "The gradient at Au is less sure than the known error says. Those of linear gold(I) were 11 to 38% too small, and those of square-planar gold(III) up to 1.9 mm/s off, most of all where the measured one is near zero.", "At Pd1, Pd2 and Cu, a coarser mesh of k-points may change the gradient by up to a quarter, or by 0.04 × 10²¹ V/m² where it is small."]}, "run_times": {"this_property": ["Our DFT code, r²SCAN single point with electric field gradients (6 atoms, 4,410 k-points): 70 s on 4 vCPUs (Intel Xeon).", "Our DFT code, r²SCAN single point with electric field gradients on a coarser k-mesh as a check (6 atoms, 2,048 k-points): 29 s on 4 vCPUs (Intel Xeon).", "Our DFT code, r²SCAN single point (6 atoms, 972 k-points): 19 s on 4 vCPUs (AMD EPYC).", "Together these used 7.9 vCPU-minutes."]}}